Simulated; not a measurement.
{"formula": "C12H6MnN2O4", "space_group": "C2/c", "property": "band gap and magnetic moments under pressure", "method": {"name": "r²SCAN+rVV10, from cells of slightly less and more volume with the shape and atoms relaxed, at 0 K", "program": "dft", "known_error": "In our tests of r²SCAN on nine mostly stiff crystals without moments, the gap's dE/d ln V was on average 1.0 eV from the measured one and its dE/dP 7 meV per GPa, though a soft crystal's error per GPa can be many times that, and those tests say nothing of a magnet's slopes."}, "notes": ["The remaining notes are on the crystal's structure and ground state.", "Without a U, the gap in r²SCAN+rVV10 of a compound with moments on an open d shell can be several times too narrow.", "r²SCAN+rVV10 can choose the wrong magnetic order, or give one to a crystal that really has none."], "caution": "Some of these results are doubtful; see the notes after them.", "structure": {"cell": {"a": 12.084, "b": 14.621, "c": 8.944, "beta": 132.87}, "sites": [["Mn", "4e", 0, 0.034, 0.25], ["C", "8f", 0.0604, 0.244, 0.249], ["C", "8f", 0.133, 0.3247, 0.2762], ["C", "8f", 0.1787, 0.0886, 0.7007], ["C", "8f", 0.2022, 0.1626, 0.209], ["C", "8f", 0.2274, 0.2587, 0.7782], ["C", "8f", 0.2405, 0.324, 0.2621], ["O", "8f", 0.1413, 0.0748, 0.7994], ["O", "8f", 0.1569, 0.0347, 0.5727], ["N", "8f", 0.0988, 0.163, 0.2233], ["H", "8f", 0.1104, 0.3882, 0.3131], ["H", "8f", 0.1462, 0.2621, 0.794], ["H", "8f", 0.2261, 0.0964, 0.1823]], "relaxed_in": "r²SCAN+rVV10", "starting_structure": "a measured one from the Crystallography Open Database"}, "values": {"gap_slope_with_pressure_meV_per_GPa": null, "gap_slope_with_log_volume_eV": null, "least_direct_gap_slope_with_log_volume_eV": 1.37, "log_moment_slope_with_log_volume": 0.03, "hydrostatic_bulk_modulus_GPa": 9.8}, "ground_state": {"method": "r²SCAN+rVV10", "program": "dft", "energy_above_hull_meV_per_atom": 219, "band_gap_eV": 1.26, "magnetic_order": "antiferromagnetic"}, "notes_on_the_results": {"notes": ["With 2% less and more volume (steps of 0.02 in ln V), and the shape and atoms relaxed, in the same magnetic order, the pressure changes by +0.20 and −0.19 GPa, which is a bulk modulus of 9.8 GPa. Each 1% of volume changes a by 0.16%, b by −0.10% and c by 0.12%, and the angles too.", "The r²SCAN+rVV10 gap changes by −33 meV when squeezed and by +41 meV when stretched. Those make no single slope. The squeezed side alone gives a dE/d ln V of 1.64 eV and the stretched side 2.06, and neither counts as a result.", "The least direct gap changes by −25 meV when squeezed and by +30 meV when stretched, so its dE/d ln V is 1.37 eV and its dE/dP is −139.5 meV per GPa.", "The integral of the spin density's size, which is 0.20 μB per atom, changes by −0.06% when squeezed and by +0.07% when stretched, so d ln m/d ln V is 0.03."]}, "run_times": {"this_property": ["r²SCAN+rVV10 relaxation in a fixed cell, 7 runs (50 atoms, 75 k-points, spin-polarised): from 1.8 min (4 steps) to 3.4 min (8 steps) on 16 vCPUs (AMD EPYC), summing to 18 min.", "r²SCAN+rVV10 single point with band energies, 3 runs (50 atoms, 75 k-points, bands at 42 k-points, spin-polarised): 65 to 91 s each on 16 vCPUs (AMD EPYC), summing to 3.9 min.", "Together these used 6.0 vCPU-hours."]}}